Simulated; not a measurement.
{"formula": "Po", "space_group": "Pm-3m", "property": "surface energy and work function", "of": {"face": "(1 0 0)", "termination": "Po, with Po at 3.32 Å beneath it as cut"}, "method": {"name": "r²SCAN+rVV10 on a slab", "program": "dft", "known_error": "In our r²SCAN tests, work functions were 0.2 eV too low on average and up to 0.7 (37 faces of 16 crystals), and five elements' mean surface energies within 21% of measurement; compounds' are untested."}, "notes": ["The surface stress is rough: in our test on one face of a metal, it went from 0.8 to 1.9 N/m with the mesh and the thickness.", "The cut breaks 9.1 Po–Po (3.32 Å) bonds per nm², for the two new faces together.", "The values leave out spin–orbit coupling.", "The remaining notes are on the crystal's structure and ground state.", "A real form can lie above another if it is made at high pressure or temperature. DFT can also misrank two forms, as r²SCAN puts rutile above anatase, and hcp Co above bcc."], "caution": "Some of these results are doubtful; see the notes after them.", "structure": {"cell": {"a": 3.316}, "sites": [["Po", "1a", 0, 0, 0]], "relaxed_in": "r²SCAN+rVV10", "starting_structure": "a measured one from the Crystallography Open Database", "slab": {"atoms": 5, "thickness_A": 16.6, "surface_cell": {"a": 3.32, "b": 3.32, "gamma": 90.0}}}, "values": {"surface_energy_J_per_m2": 0.34, "work_function_eV": 4.54, "tensile_surface_stress_averaged_over_directions_N_per_m": 0.4, "outer_atoms_move_out_from_slab_middle_A": {"Po": -0.09}}, "ground_state": {"method": "r²SCAN+rVV10", "program": "dft", "energy_above_hull_meV_per_atom": 24, "magnetic_order": "none"}, "notes_on_the_results": {"notes": ["The atoms of so soft a crystal can stay where the learned potential left them, with forces under the limit, so the outer atoms' moves are unsure.", "The slab is bare and stoichiometric. A learned potential (PET-MAD) chose its cut and starting positions, from which r²SCAN+rVV10 relaxed it. A reconstruction may have been missed, and no other thickness was tried.", "The remaining notes are on the crystal's structure and ground state.", "The crystal lies 24 meV per atom above another structure of this formula, one built by analogy with a form of Te, in space group P3_221."]}, "run_times": {"this_property": ["The learned potential PET-MAD, screening and relaxations of candidate slabs, 3 runs (at most 112 atoms): from 22 s (1 face) to 56 s (7 faces) on 16 vCPUs (AMD EPYC), summing to 1.7 min.", "r²SCAN+rVV10 relaxation in a fixed cell (5 atoms, 121 k-points, cell with vacuum, 3 steps): 88 s on 4 vCPUs (Intel Xeon Platinum 8259CL).", "r²SCAN+rVV10 relaxation in a fixed cell, 4 runs (cell with vacuum): from 51 s (7 atoms, 88 k-points, 4 steps) to 8.2 min (20 atoms, 33 k-points, 5 steps) on 16 vCPUs (Intel Xeon), summing to 19 min.", "r²SCAN+rVV10 single point, 5 runs: from 7 s (5 atoms, 289 k-points, cell with vacuum) to 2.3 min (20 atoms, 68 k-points, cell with vacuum) on 16 vCPUs (Intel Xeon), summing to 5.5 min.", "r²SCAN+rVV10 single point, 5 runs: from 4 s (1 atom, 5,780 k-points) to 83 s (7 atoms, 204 k-points, cell with vacuum) on 4 vCPUs, summing to 3.2 min.", "Together these used 7.2 vCPU-hours.", "These runs were for 5 cuts of its faces together."]}}